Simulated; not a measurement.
{"material": "amorphous Zr₅₀Ti₃₉La₁₁ oxide", "nominal_atomic_percent": {"La": 3.74, "O": 66.04, "Ti": 13.24, "Zr": 16.98}, "how_its_cells_were_made": "The learned potential PET-MAD-S 1.6 cooled 6 melts of about 100 atoms (starting temperature 3400 to 3900 K) at 75 to 250 K/ps, with its pressure corrected to DFT's, to 45% of their starting temperature, and then to 300 K in a few ps. VASP, in r²SCAN+rVV10 without spin, then relaxed each glass's atoms and volume at 0 K. Springs kept the hot anions from pairing. So fast a quench leaves more disorder than a real glass has, and the composition may really crystallise or unmix.", "cell": "Number 5 of 6. One cell's values scatter about the glass's.", "atoms_in_the_cell": {"La": 4, "O": 66, "Ti": 13, "Zr": 17}, "structure": {"method": "A learned potential's quench, last relaxed in r²SCAN+rVV10 by our DFT code.", "cubic_cell_side_angstrom": 10.688, "positions_angstrom": {"La": [[3.14, 9.78, 8.58], [5.52, 5.14, 8.72], [9.49, 9.05, 5.96], [6.66, 0.3, 3.44]], "O": [[4.04, 3.43, 8.06], [8.24, 1.19, 9.63], [2.13, 7.44, 2.2], [1.87, 7.95, 9.88], [2.03, 3.47, 2.91], [6.31, 8.14, 2.22], [7.48, 4.1, 0.76], [4.23, 8.27, 7.05], [3.16, 8.86, 4.53], [4.42, 4.07, 3.17], [4.01, 5.7, 6.6], [6.98, 2.8, 2.98], [4.22, 6.14, 1.76], [2.51, 10.53, 0.15], [5.26, 0.13, 7.32], [0.77, 3.53, 6.03], [9.96, 1.21, 7.57], [2.79, 1.05, 7.2], [7.82, 4.67, 8.58], [1.88, 5.49, 8.85], [9.7, 3.17, 9.64], [0.53, 9.96, 2.29], [1.99, 5.34, 0.79], [9.98, 8.72, 8.43], [3.14, 6.16, 4.17], [8.76, 3.89, 6.31], [7.03, 8.93, 5.37], [2.5, 0.8, 2.44], [4.48, 3.79, 10.68], [6.14, 3.98, 5.51], [9.69, 6.37, 7.28], [1.8, 2.49, 0.2], [6.47, 2.04, 0.3], [10.41, 0.03, 10.63], [7.72, 1.56, 5.27], [6.96, 7.11, 7.8], [10.12, 4.32, 1.23], [7.37, 6.68, 10.39], [3.49, 3.47, 5.46], [1.29, 6.04, 6.38], [9.77, 7.48, 1.77], [9.14, 6.84, 4.82], [10.5, 1.97, 1.92], [8.17, 9.22, 10.56], [1.6, 3.06, 8.51], [4.53, 6.83, 9.92], [0.27, 10.68, 5.37], [9.51, 3.7, 3.99], [0.69, 8.27, 4.46], [4.81, 1.44, 4.7], [4.26, 1.19, 9.64], [0.59, 5.51, 3.5], [4.54, 9.93, 2.93], [5.54, 9.27, 9.19], [5.8, 10.38, 0.65], [4.65, 1.76, 2.05], [7.76, 5.76, 2.79], [7.74, 10.06, 7.97], [10.03, 6.04, 9.83], [8.55, 9.25, 3.43], [1.6, 8.51, 7.18], [2.1, 1.43, 4.69], [4.01, 8.56, 0.93], [6.5, 2.29, 7.97], [5.55, 6.72, 4.4], [8.29, 0.65, 1.76]], "Ti": [[4.09, 10.64, 1.33], [2.8, 5.22, 2.56], [5.77, 3.2, 1.46], [9.13, 10.11, 9.25], [0.49, 7.27, 2.98], [3.47, 2.26, 3.65], [7.72, 3.18, 4.68], [1.19, 0.77, 0.97], [3.33, 2.7, 9.74], [4.73, 4.97, 4.92], [0.16, 3.54, 2.76], [8.42, 6.31, 8.64], [2.99, 6.97, 0.26]], "Zr": [[0.7, 4.24, 10.08], [7.44, 7.42, 3.82], [8.62, 5.78, 1.05], [8.61, 2.35, 0.66], [0.69, 7.13, 8.38], [2.37, 4.36, 7.06], [4.77, 1.94, 6.65], [4.28, 7.84, 2.99], [10.15, 5.2, 5.51], [0.98, 1.56, 6.52], [5.99, 8.23, 0.16], [1.68, 10.22, 3.97], [2.81, 7.44, 5.9], [6.13, 8.88, 7.14], [9.33, 9.63, 1.61], [8.54, 2.65, 7.96], [6.26, 0.59, 9.35]]}}, "density": {"method": "The volume that VASP's r²SCAN+rVV10 gave after the learned potential's quench.", "known_error": "It was 4% from the measured density (root mean square) in 45 oxide glasses and dense films.", "g_per_cm3": 5.15}, "thermal_conductivity": {"method": "Calculated by the harmonic theory of Allen and Feldman, in r²SCAN+rVV10 without spin, by our plane-wave PAW DFT code. That relaxed the cell's atoms again at its volume, to 0.003 eV/Å, and found its force constants by perturbation theory, at 500 eV and Γ. They were interpolated to 4×4×4 wavevectors, with the long-ranged forces of the Born charges. A mode's diffusivity sums its couplings to the others by the heat flux, and we gave that sum's delta function a Gaussian's standard deviation of 1.1 meV, which is four spacings of the lower half of the modes. The modes have Bose–Einstein statistics, and the structure is frozen at every temperature. Anharmonicity, the long free paths of sound waves, any electrons' heat and a film's interfaces are left out.", "known_error": "It usually reads low, and it failed its check on films. For about 55 bulk oxide glasses at room temperature, it gave a median 0.8 of the measured value, and 0.65 to 1.1 for eight in ten. About a quarter of those were measured as diffusivities, which we multiplied by our own heat capacities. For 19 oxide and nitride films the median was 0.8 too, but that range was 0.5 to 1.6, and it predicted the changes between one laboratory's films no better than assuming none. In–Zn and In–Ga–Zn oxides read 0.45 to 0.75, and no oxide of Hf or Zr could be checked. Other temperatures are nearly unchecked, and the cold values can be much lower still, as Si₃N₄'s was at 100 K.", "at_300_k_w_per_m_k": 1.06, "along_x_y_and_z_at_300_k_w_per_m_k": [1.13, 1.07, 0.988], "by_temperature_w_per_m_k": {"100 K": 0.489, "150 K": 0.712, "200 K": 0.872, "250 K": 0.984, "300 K": 1.06, "400 K": 1.16, "500 K": 1.21, "600 K": 1.25}}, "dielectric_response": {"method": "Perturbation theory in r²SCAN+rVV10 by our DFT code, on a shifted 2×2×2 mesh, with the ions' part from the harmonic modes at Γ. One soft mode can dominate that part in a cell.", "known_error": "These weren't themselves checked against measurements. In 356 oxide cells both constants were a median 2% above those of a method in VASP, whose static constant erred by about 25% against measured oxides. That one was 1.6 to 1.8 times too high for five of nine films with much La or Zr, and only 0.4 to 0.6 of the four highest measured constants, those of Nb₂O₅, SrTa₂O₆, LaLuO₃ and a bismuth borate.", "electronic_dielectric_constant": 5.0, "static_dielectric_constant": 28.7, "mean_born_charges_e": {"La": 4.42, "O": -2.6, "Ti": 4.91, "Zr": 5.31}}, "notes_on_the_results": {"remarks": ["1 of the 6 melts showed Bragg peaks at first, and ended amorphous only when cooled again, faster."]}, "run_times": ["r²SCAN+rVV10 relaxation, perturbation theory with a field and Allen–Feldman sums in our DFT code (100 atoms): 672 s on 16 vCPUs (AMD EPYC)."]}